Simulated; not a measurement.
{"material": "amorphous Sb₃₂Si₇Te₆₁", "nominal_atomic_percent": {"Sb": 32.0, "Si": 7.0, "Te": 61.0}, "how_its_cells_were_made": "A learned potential (a NEP) cooled 6 melts of about 100 atoms (starting temperature 1200 K) at 0.7 to 2.1 K/ps, under 0.3 GPa, and another, PET-MAD, annealed them. VASP, in r²SCAN+rVV10 without spin, then relaxed each glass's atoms and volume at 0 K. The melts were cooled under a load, which was chosen to bring six trial glasses near their measured densities. So fast a quench leaves more disorder than a real glass has, and the composition may really crystallise or unmix.", "cell": "Number 4 of 6. One cell's values scatter about the glass's.", "atoms_in_the_cell": {"Sb": 32, "Si": 7, "Te": 61}, "structure": {"method": "A learned potential's quench, last relaxed in r²SCAN+rVV10 by our DFT code.", "cubic_cell_side_angstrom": 15.274, "positions_angstrom": {"Sb": [[12.08, 13.15, 0.43], [12.9, 9.67, 5.82], [1.19, 10.17, 9.71], [3.51, 0.68, 3.5], [5.49, 3.67, 7.45], [6.3, 11.0, 9.07], [11.31, 10.58, 3.29], [0.49, 10.62, 5.37], [2.15, 5.83, 4.44], [6.73, 10.5, 12.83], [2.72, 14.76, 12.79], [10.0, 7.44, 7.57], [14.09, 14.74, 11.82], [2.39, 4.94, 8.81], [4.61, 11.53, 5.45], [12.45, 13.04, 8.49], [4.45, 3.83, 14.3], [15.2, 1.33, 7.83], [8.21, 1.99, 4.53], [11.71, 5.48, 14.66], [7.95, 14.08, 12.58], [10.05, 2.52, 8.13], [10.44, 1.74, 14.89], [7.04, 13.17, 5.28], [0.69, 3.79, 0.22], [14.72, 8.13, 0.37], [1.78, 6.51, 11.23], [5.74, 7.22, 2.35], [13.69, 13.92, 4.29], [0.97, 6.7, 7.02], [13.63, 5.19, 6.57], [10.61, 9.46, 14.04]], "Si": [[0.15, 2.65, 4.07], [8.62, 4.8, 2.11], [6.97, 14.93, 8.91], [6.63, 1.36, 0.99], [1.64, 10.89, 14.22], [5.92, 5.23, 10.65], [2.96, 9.84, 1.77]], "Te": [[13.27, 1.57, 0.24], [13.97, 11.49, 2.62], [2.3, 9.25, 7.17], [14.74, 5.86, 13.91], [9.06, 11.39, 11.52], [11.55, 7.21, 12.49], [8.19, 4.31, 6.84], [1.25, 14.94, 10.34], [11.81, 8.12, 1.04], [14.63, 4.7, 2.86], [8.45, 5.18, 10.84], [4.91, 6.46, 4.94], [12.77, 0.62, 9.19], [11.71, 9.61, 8.39], [5.55, 13.98, 10.78], [5.76, 0.58, 6.93], [10.38, 3.48, 3.32], [14.51, 10.23, 13.74], [11.79, 0.03, 2.28], [3.38, 8.78, 10.91], [11.31, 3.26, 12.54], [0.89, 0.83, 2.45], [3.95, 12.28, 8.1], [1.39, 8.6, 3.36], [6.61, 12.71, 14.63], [2.06, 12.13, 1.12], [4.92, 6.25, 12.72], [7.97, 8.46, 14.29], [8.27, 10.59, 4.82], [9.98, 0.48, 6.2], [8.73, 7.83, 10.14], [7.97, 15.13, 2.46], [5.15, 2.87, 10.17], [14.83, 7.92, 10.03], [10.9, 14.57, 13.48], [14.96, 3.78, 9.25], [8.16, 12.85, 7.91], [13.97, 2.51, 12.66], [9.75, 11.76, 1.15], [2.72, 8.64, 14.81], [14.92, 13.06, 7.06], [2.22, 2.96, 12.92], [3.0, 5.12, 1.11], [13.48, 1.84, 5.48], [6.33, 3.61, 2.3], [0.39, 14.51, 14.3], [2.13, 3.02, 5.61], [11.94, 5.65, 8.72], [8.73, 1.01, 10.14], [2.91, 11.92, 12.32], [8.82, 5.0, 14.91], [6.83, 9.22, 6.82], [5.22, 6.47, 8.56], [8.41, 7.07, 3.26], [12.32, 7.1, 4.86], [2.66, 13.37, 4.44], [7.33, 1.55, 13.85], [5.39, 10.05, 2.4], [13.34, 11.94, 10.88], [11.15, 12.85, 5.05], [4.25, 0.58, 0.72]]}}, "density": {"method": "The volume that VASP's r²SCAN+rVV10 gave after the learned potential's quench.", "known_error": "It was about 4% under the measured density in 32 chalcogenide glasses and films.", "g_per_cm3": 5.53}, "thermal_conductivity": {"method": "Calculated by the harmonic theory of Allen and Feldman, in r²SCAN+rVV10 without spin, by our plane-wave PAW DFT code. That relaxed the cell's atoms again at its volume, to 0.003 eV/Å, and found its force constants by perturbation theory, at 300 eV and Γ. They were interpolated to 4×4×4 wavevectors. The long-ranged forces of the Born charges are left out in this cell, where the filled and empty levels at that k-point, which may be a defect's, lie within 0.5 eV, and the levels there are smeared by 0.05 eV. A mode's diffusivity sums its couplings to the others by the heat flux, and we gave that sum's delta function a Gaussian's standard deviation of 0.27 meV, which is four spacings of the lower half of the modes. The modes have Bose–Einstein statistics, and the structure is frozen at every temperature. Anharmonicity, the long free paths of sound waves, any electrons' heat and a film's interfaces are left out.", "known_error": "It usually reads low, and it failed its check on changes. For about 35 chalcogenide glasses and films at room temperature, it gave a median of about 0.75 of the measured value, and 0.6 to 1.15 for eight in ten. Most bulk selenides read about 0.7, as did Ge₂Sb₂Te₅, the best-measured film, while one laboratory's films and two Te-rich glasses mostly read high. It followed the changes among bulk Ge–Ga–Se glasses, but among like tellurides it did worse than assuming none. Other temperatures are unchecked, and many such glasses soften or crystallise below 600 K.", "cautions": ["Some of these results are doubtful; see the notes after them."], "at_300_k_w_per_m_k": 0.141, "along_x_y_and_z_at_300_k_w_per_m_k": [0.118, 0.174, 0.13], "by_temperature_w_per_m_k": {"100 K": 0.133, "150 K": 0.138, "200 K": 0.139, "250 K": 0.14, "300 K": 0.141, "400 K": 0.141, "500 K": 0.141, "600 K": 0.141}, "notes_on_the_results": {"cautions": ["In this cell, some interpolated modes away from Γ are imaginary, and are left out.", "In this cell, halving or doubling the Gaussian changes the value at 100 K by 11%."]}}, "notes_on_the_results": {"remarks": ["1 of the 6 melts showed Bragg peaks at first, and ended amorphous only when cooled again, faster."]}, "run_times": ["r²SCAN+rVV10 relaxation, perturbation theory and Allen–Feldman sums in our DFT code (100 atoms): 3,410 s on 16 vCPUs (AMD EPYC)."]}